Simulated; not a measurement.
{"material": "amorphous La₂Hf₂O₇", "defect": "Cl in place of O", "method": "These results are calculated by density functional theory, in the hybrid HSE06 unless a key names another functional. The film is modelled by 6 periodic cells, with no surface, which were chosen from 8 for a low energy and a wide gap. First the learned potential PET-MAD-S 1.6 quenched them from the melt at about 80 K/ps, with springs to keep hot anions from pairing. r²SCAN then aged each by keeping whichever of over 100 local disturbances lowered it, and r²SCAN+rVV10 relaxed it to zero stress. Plain r²SCAN then relaxed its atoms once more. Each site is a random O atom of a cell. The film only relaxes about the defect, and isn't melted or annealed with it, so an impurity that was there during growth may be bonded otherwise. Our plane-wave PAW DFT code relaxed each charge at fixed volume and spin, first in r²SCAN (500 eV) from distorted starts and from the neighbouring charges' structures, and then in HSE06 (450 eV) from the best of those, at Γ. Spin–orbit coupling and zero-point motion are left out. Charged cells have Kumagai and Oba's correction, and vertical levels that of Gake et al., both in our own code, with the film's dielectric constants from perturbation theory in r²SCAN, at Γ in one to three of its cells.", "known_error": "In our tests, mostly on vacancies, H and main-group guests in oxides and nitrides, a site's thermodynamic level in HSE06 moved by 0.05 eV in VASP at the same structures (root mean square), by 0.2 in a cell four times as large, and by 0.2 with 60% more starts, which moved a mean of six sites by 0.1. Most hardly moved, and a few by 1 eV or more. Those starts moved HSE06's vertical levels by 0.4 eV, and formation energies in both HSE06 and r²SCAN by 0.2, apart from two sites in Si₃N₄. Where we compared them, HSE06's gaps of such cells lay from about 1.5 eV under measured ones (SiO₂ and AlN) to about 1 over (Nb₂O₅), so whether a level near an edge is in a real film's gap isn't settled.", "check_against_measurements": "In HSE06, eleven vertical levels in amorphous oxides were 0.9 eV from measured absorption, photoemission and detrapping energies (root mean square), which misses our bar of 0.6, though an absorption also has the attraction that these leave out. The error in a change was 1.2 eV, against 2.1 for predicting none. HSE06's thermodynamic levels in two silicate glasses failed against redox potentials in melts: under 80% of pairs were in order, and changes were worse than predicting none. A melt compensates each charge and these cells don't, and the errors follow the defect's charge, by about 1 eV for each unit.", "definitions": "A level is the Fermi level at which two relaxed charges are equal in energy, whatever barrier lies between them. A vertical level keeps the atoms of its first charge, and has no attraction between electron and hole. Each method's edges are its own highest filled and lowest empty levels of the same cell with nothing added. They can be tail states, and they and the film's own traps can lie on the miscoordinated atoms that a fast quench leaves. U is the level at which a charge gains an electron less that at which it loses one. It is given only at sites where every carrier is on or beside the defect, so its mean needn't be the difference of the mean levels. A carrier counts as spread if under about half of it lies in a sphere of 15 atoms' volume. So small a cell can't hold a shallow, hydrogen-like state. A state with no unpaired electron is spin-restricted. Each method has its own state of each charge, which is the lowest that it found, except that one with a spread carrier has to be 0.7 eV lower to count, and one with a carrier trapped elsewhere 0.5 eV. Charges that weren't tried can be lower, as the film itself can trap further carriers. A bond is any contact within 0.45 Å of the covalent radii's sum that no third atom bridges at over 80°. Formation energies have the Fermi level at the method's own valence edge, and exchange atoms with Cl₂ molecules and O₂ molecules. They leave out what the glass itself gained, where undoing the defect shows a gain. An atom's spin or share is that in its Voronoi cell.", "charges_tried": ["+1", "0", "−1"], "site": "2 of 6", "place_angstrom": [10.05, 2.2, 6.11], "bonds_of_the_O_that_was_there_in_r2scan": "Hf at 2.03, La at 2.32, La at 2.39 Å", "the_host_cells_atoms_by_number_of_bonds_in_r2scan": {"Hf": {"5": 1, "6": 17, "7": 2}, "La": {"6": 1, "7": 10, "8": 9}, "O": {"3": 13, "4": 55, "5": 2}}, "structure_before_relaxing_made_from_the_r2scan_host": {"lattice_angstrom": [[11.857, -0.414, -0.099], [-0.416, 11.596, -0.217], [-0.102, -0.222, 11.508]], "positions_angstrom": {"Hf1": [1.47, 8.93, 4.31], "Hf2": [7.55, 11.41, 9.26], "Hf3": [2.29, 0.39, 5.08], "Hf4": [8.25, 9.56, 6.83], "Hf5": [4.91, 8.23, 5.99], "Hf6": [11.11, 3.63, 7.07], "Hf7": [2.68, 2.45, 7.59], "Hf8": [8.72, 3.78, 10.34], "Hf9": [5.84, 8.78, 2.05], "Hf10": [3.91, 6.33, 3.32], "Hf11": [2.47, 0.66, 10.66], "Hf12": [2.04, 5.89, 6.21], "Hf13": [1.35, 3.38, 4.1], "Hf14": [3.97, 5.89, 11.33], "Hf15": [1.48, 6.65, 9.42], "Hf16": [10.89, 9.5, 9.53], "Hf17": [10.26, 7.0, 11.41], "Hf18": [7.69, -0.51, 4.3], "Hf19": [4.22, 3.43, 1.7], "Hf20": [9.77, 8.72, 3.21], "La21": [5.21, -0.06, 6.84], "La22": [10.74, 7.18, 7.08], "La23": [10.96, 1.38, 10.07], "La24": [7.7, 6.03, 5.31], "La25": [7.95, 2.4, 7.23], "La26": [4.32, 0.1, 2.28], "La27": [1.73, 8.95, 0.97], "La28": [7.31, 5.66, 1.47], "La29": [10.96, 5.64, 3.89], "La30": [11.07, 0.12, 6.3], "La31": [4.85, 9.31, 10.22], "La32": [5.19, 2.8, 4.82], "La33": [0.51, 0.69, 2.02], "La34": [8.5, 10.74, 0.86], "La35": [9.25, 2.46, 13.62], "La36": [2.11, 9.68, 7.72], "La37": [7.42, 7.18, 9.24], "La38": [0.96, 4.46, 0.63], "La39": [5.74, 2.06, 10.44], "La40": [5.1, 4.9, 7.87], "O41": [9.47, 7.31, 1.72], "O42": [0.18, 6.56, 11.34], "O43": [2.83, 4.45, 7.37], "O44": [2.36, 5.15, 4.14], "O45": [7.68, 3.36, 12.08], "O46": [3.18, 9.29, 5.47], "O47": [6.01, 6.85, 7.01], "O48": [8.44, 7.58, 7.09], "O49": [0.46, 4.56, 5.57], "O50": [6.06, 12.42, 8.31], "O51": [9.37, 10.76, 10.06], "O52": [0.77, 7.41, 5.57], "O53": [10.29, 9.56, 7.52], "O54": [0.75, -0.14, 9.64], "O55": [4.74, 2.51, 7.17], "O56": [2.75, 0.4, 7.08], "O57": [2.85, 7.63, 10.77], "O58": [8.96, -0.02, 7.62], "O59": [8.43, 0.64, 2.88], "O60": [0.64, 10.4, 5.58], "O61": [9.88, 5.11, 6.14], "O62": [6.47, 9.71, 5.75], "O63": [8.68, 4.9, 3.2], "O64": [0.57, 1.38, 4.38], "O65": [9.73, 7.69, 9.58], "O66": [5.12, 4.34, 0.11], "O67": [0.5, 8.48, 9.04], "O68": [8.51, 1.71, 10.03], "O69": [-0.65, 9.48, 0.07], "O70": [7.18, 9.48, 8.64], "O71": [-0.2, 3.97, 2.82], "O72": [-0.09, 8.36, 3.09], "O73": [9.03, 10.28, 4.98], "O74": [2.38, 5.06, 10.33], "O75": [3.85, 6.52, 5.47], "O76": [6.32, 11.29, 10.86], "O77": [8.59, 5.75, 10.93], "O78": [9.68, 7.43, 4.75], "O79": [12.14, 5.31, 7.94], "O80": [10.36, 10.38, 2.35], "O81": [3.57, -0.82, 9.81], "O82": [5.65, 10.54, 3.06], "O83": [0.52, 2.46, 7.78], "O84": [4.5, 9.31, 7.7], "O85": [6.87, 8.73, 0.28], "O86": [2.62, 2.49, 5.44], "O87": [9.87, 3.48, 8.65], "O88": [2.58, 7.15, 7.83], "O89": [4.27, 9.59, 1.01], "O90": [10.33, 0.79, 12.39], "O91": [1.82, 11.26, 0.56], "O92": [6.94, 0.99, 5.46], "O93": [1.8, 10.71, 3.19], "O94": [10.45, 3.43, 11.41], "O95": [7.0, 3.92, 9.13], "O96": [7.82, 9.27, 2.79], "O97": [5.08, 6.91, 1.48], "O98": [4.06, 1.74, 0.41], "O99": [5.15, 4.68, 3.15], "O100": [6.73, 4.14, 6.11], "O101": [5.57, 7.63, 3.92], "O102": [2.45, 2.71, 2.51], "O103": [5.44, 2.16, 2.59], "O104": [2.64, 7.91, 2.95], "O105": [3.31, 2.07, 9.43], "O106": [3.05, 5.3, 1.53], "O107": [5.27, 6.45, 9.89], "O108": [12.99, 1.82, -0.18], "O109": [3.8, 12.15, 4.46], "Cl110": [10.05, 2.2, 6.11]}}, "gap_in_hse06_ev": 5.18, "gap_in_r2scan_ev": 4.05, "levels": [{"charges": "+1/0", "above_valence_edge_in_hse06_ev": 4.33, "below_conduction_edge_in_hse06_ev": 0.86, "above_valence_edge_in_r2scan_ev": 3.48, "notes_on_hse06": ["Here a carrier lies mainly on the film's atoms beyond the defect's first neighbours at charge 0, in a trap that the film has anyway or that the defect made."]}, {"charges": "0/−1", "above_valence_edge_in_hse06_ev": 4.6, "below_conduction_edge_in_hse06_ev": 0.58, "above_valence_edge_in_r2scan_ev": 3.86, "notes_on_hse06": ["Here a carrier lies mainly on the film's atoms beyond the defect's first neighbours at charge 0 and −1, in a trap that the film has anyway or that the defect made."]}], "states_in_hse06": [{"charge": "+1", "unpaired_electrons": 0, "lowest_of_the_charges_tried_at_fermi_levels": "below 4.33 eV", "formation_energy_in_hse06_ev": -1.71, "formation_energy_in_r2scan_ev": -1.02, "correction_included_in_hse06_ev": 0.15, "bonds_of_the_added_Cl": "Hf at 2.76, La at 2.92, La at 2.92, La at 3.20 Å", "unpaired_electrons_tried_in_either_method": [0], "starts": {"HSE06": 1, "r²SCAN": 7}, "largest_force_ev_per_angstrom": 0.023, "relaxed_positions_of_atoms_that_moved_over_0.15_angstrom": {"Hf6": [11.16, 3.8, 7.17], "La25": [7.76, 2.41, 7.32], "La30": [11.21, -0.05, 6.41], "O79": [12.02, 5.3, 8.1], "O83": [0.41, 2.46, 7.66], "O87": [9.75, 3.31, 8.52], "O94": [10.49, 3.47, 11.25], "Cl110": [9.85, 2.28, 5.28]}}, {"charge": "0", "unpaired_electrons": 1, "carriers": "some trapped elsewhere in the film", "lowest_of_the_charges_tried_at_fermi_levels": "above 4.33 eV and below 4.60 eV", "formation_energy_in_hse06_ev": 2.61, "formation_energy_in_r2scan_ev": 2.46, "bonds_of_the_added_Cl": "Hf at 2.75, La at 2.91, La at 2.93, La at 3.21 Å", "atoms_with_most_spin": [{"atom": "La29", "spin": 0.25, "from_the_added_atom_angstrom": 4.0, "bonds": "O at 2.37, O at 2.49, O at 2.52, O at 2.58, O at 2.70, O at 2.71, O at 3.01, O at 3.09 Å"}, {"atom": "La38", "spin": 0.16, "from_the_added_atom_angstrom": 5.9, "bonds": "O at 2.36, O at 2.44, O at 2.46, O at 2.50, O at 2.53, O at 2.60, O at 3.15 Å"}, {"atom": "Hf17", "spin": 0.15, "from_the_added_atom_angstrom": 7.3, "bonds": "O at 2.00, O at 2.04, O at 2.05, O at 2.07, O at 2.13 Å"}], "other_minima": [{"uncorrected_energy_over_this_in_hse06_ev": 0.58, "unpaired_electrons": 1, "carriers": "on or beside the defect"}, {"uncorrected_energy_over_this_in_hse06_ev": 0.63, "unpaired_electrons": 1}], "unpaired_electrons_tried_in_either_method": [1], "starts": {"HSE06": 3, "r²SCAN": 13}, "largest_force_ev_per_angstrom": 0.029, "relaxed_positions_of_atoms_that_moved_over_0.15_angstrom": {"Hf6": [11.15, 3.79, 7.16], "La25": [7.78, 2.41, 7.32], "La29": [11.04, 5.73, 3.64], "La30": [11.23, -0.06, 6.45], "O42": [0.25, 6.55, 11.12], "O61": [9.79, 5.11, 6.4], "O83": [0.43, 2.44, 7.66], "O87": [9.8, 3.25, 8.55], "O94": [10.49, 3.42, 11.24], "Cl110": [9.86, 2.25, 5.29]}}, {"charge": "−1", "unpaired_electrons": 0, "carriers": "some trapped elsewhere in the film", "lowest_of_the_charges_tried_at_fermi_levels": "above 4.60 eV", "formation_energy_in_hse06_ev": 7.22, "formation_energy_in_r2scan_ev": 6.32, "correction_included_in_hse06_ev": 0.06, "bonds_of_the_added_Cl": "Hf at 2.72, La at 2.90, La at 2.94, La at 3.27 Å", "trapped_pairs": [{"what": "a pair of electrons", "mainly_on": [{"atom": "La29", "share": 0.21, "from_the_added_atom_angstrom": 4.2, "bonds": "O at 2.40, O at 2.51, O at 2.52, O at 2.62, O at 2.78, O at 2.82, O at 2.82 Å"}, {"atom": "Hf17", "share": 0.21, "from_the_added_atom_angstrom": 7.2, "bonds": "O at 2.02, O at 2.04, O at 2.07, O at 2.13, O at 2.18 Å"}, {"atom": "La38", "share": 0.15, "from_the_added_atom_angstrom": 6.0, "bonds": "O at 2.37, O at 2.40, O at 2.49, O at 2.52, O at 2.57, O at 2.61 Å"}]}], "other_minima": [{"uncorrected_energy_over_this_in_hse06_ev": 0.16, "unpaired_electrons": 2}], "unpaired_electrons_tried_in_either_method": [0, 2], "starts": {"HSE06": 2, "r²SCAN": 18}, "largest_force_ev_per_angstrom": 0.043, "relaxed_positions_of_atoms_that_moved_over_0.15_angstrom": {"Hf6": [11.15, 3.77, 7.14], "Hf17": [10.34, 6.81, 11.49], "La24": [7.83, 5.94, 5.35], "La25": [7.78, 2.42, 7.32], "La29": [11.06, 5.8, 3.45], "La30": [11.24, -0.05, 6.47], "La38": [0.85, 4.63, 0.53], "O42": [0.02, 6.26, 10.69], "O61": [9.71, 5.08, 6.54], "O67": [0.52, 8.49, 8.89], "O69": [-0.48, 9.27, 0.02], "O71": [-0.16, 3.81, 2.74], "O72": [-0.07, 8.57, 3.15], "O74": [2.5, 5.07, 10.22], "O79": [12.24, 5.3, 7.79], "O83": [0.45, 2.43, 7.65], "O87": [9.86, 3.21, 8.6], "O102": [2.53, 2.6, 2.62], "Cl110": [9.85, 2.25, 5.3]}}]}